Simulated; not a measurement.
{"formula": "La4SnP2", "space_group": "I-42d", "property": "electric field gradients and quadrupole couplings", "method": {"name": "r²SCAN+rVV10", "program": "dft", "known_error": "In our tests on 74 crystals, none a known magnet or with a U, 83 quadrupole couplings lay typically 10% from the measured ones, but small ones can be far off, and in four salts with nearly degenerate d orbitals Fe's Mössbauer splittings were mostly 1.6 to 3 times too large."}, "notes": ["The gradients are for atoms at rest. Vzz is the tensor's principal value of largest size. A coupling is the size of eQVzz/h, for the isotope's tabulated quadrupole moment Q (Stone, IAEA, INDC(NDS)-0833, 2021).", "Spin–orbit coupling is left out, which can move the gradients at and beside Sn. In our tests it moved some heavy elements' by next to nothing, and Bi's in Bi₂Se₃ by over half.", "The gradients are those of the magnetic state, whose order, uneven filling of the orbitals or slight distortion can give a site a gradient or an asymmetry that the structure's symmetry forbids. Where it makes a site's atoms differ, the largest is given. An NQR line leaves out the hyperfine field of that order, which would split it."], "caution": "Some of these results are doubtful; see the notes after them.", "structure": {"cell": {"a": 9.326, "c": 9.212}, "sites": [["La", "16e", 0.0605, 0.1709, 0.3187], ["Sn", "4a", 0, 0, 0], ["P", "8d", 0.3704, 0.25, 0.125]], "relaxed_in": "r²SCAN+rVV10", "starting_structure": "a guess, made by putting other elements into another crystal's structure, and relaxing or resizing it with learned potentials"}, "values": {"sites": {"La": {"Vzz_1e21_V_per_m2": 9.3, "asymmetry": 0.93, "Vzz_axis": "at 51° to its shortest bond (to P)", "isotope": "139La", "quadrupole_coupling_size_MHz": 46.3, "highest_NQR_line_MHz": 9.01}, "Sn": {"Vzz_1e21_V_per_m2": 0.26, "asymmetry": 0.0}, "P": {"Vzz_1e21_V_per_m2": 3.33, "asymmetry": 0.14}}}, "ground_state": {"method": "r²SCAN+rVV10", "program": "dft", "energy_above_hull_meV_per_atom": 77, "magnetic_order": "ferromagnetic", "kind_of_order_is_decided_in_this_method": false}, "notes_on_the_results": {"notes": ["At Sn and P, a coarser mesh of k-points may change the gradient by up to a quarter, or by 0.04 × 10²¹ V/m² where it is small.", "Where the asymmetry is near 1, Vzz's sign and axis say little.", "The remaining notes are on the crystal's structure and ground state.", "The magnetic order is undecided, since a rougher run with opposed spins, which are slight within the atomic spheres, ended near or below parallel spins and wasn't followed up. DFT often gives a metal weak moments that the real one lacks, so this one's may not be real."]}, "run_times": {"this_property": ["r²SCAN+rVV10 single point with electric field gradients, 2 runs (14 atoms, spin-polarised): 85 s (6×6×6 k-mesh) and 2.9 min (8×8×8 k-mesh) on 16 vCPUs (Intel Xeon)."]}}